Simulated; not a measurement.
{"material": "amorphous SiO₂/largely crystalline HfO₂ with an oxide layer of 75% Ge and 25% Ba", "family": "dipole layers between amorphous silica and largely crystalline hafnia", "design": {"dopant": "Ba", "codopant": "Ge", "share": 75}, "added_cations_1e14_per_cm2": {"Ba": 1.81, "Ge": 5.44}, "method": "Learned potentials made this structure. NEP89 quenched the two films, and PET-MAD relaxed them, and then, with every mass set to 25 u, melted the middle of the stack at 5000 K, held it at 3200 K for 4.5 ps, cooled it to 1400 K in 9 ps and then to 100 K, and relaxed it. r²SCAN at 500 eV (PAW, Γ point, dipole correction) then relaxed it for up to 12 steps, towards 0.12 eV/Å. Atoms tagged 0 stayed where the potentials put them, and those tagged 2 moved as one body. The undoped stacks' and crystalline oxides' values were calculated beforehand in the DFT code, with the same PAW files. A threshold shift is the vacuum step of a blank, which is the same stack with a layer of HfO₂, less this stack's.", "check_against_measurements": "This method missed its check: for six elements, differences between mean shifts were 0.32 V off, where 0.25 was allowed and predicting no change gives 0.44. That supports a large change's direction, and not its size. The other quantities are unchecked. No measured shift was compared for Ba. No measured shift was compared for Ge.", "limits": "There is no silicon channel, gate metal or fixed charge, and the layer was put at the interface by hand. The potentials have no explicit long-range electrostatics. PET-MAD's energies favour large dipoles more than r²SCAN's do, so it probably exaggerates differences between layers. The slab's free faces can set its gap. The melt's height is fixed by an assumed volume for each oxide, which the added thickness mostly repeats.", "note": "This is one small glass. Its step scatters from glass to glass by 0.6 to 1.2 V, depending on the layer, so only the mean of many is a prediction. A state's shares are as the DFT code divides it among the atoms, and another division would give other shares.", "zero_of_the_shifts": "The blank only adds HfO₂ to HfO₂, which should shift nothing, yet its vacuum step lies 0.26 ± 0.05 V from that of the stack with no layer, for an unknown cause. So the zero of these shifts is unsure by about that much, and those from the blank were mostly more negative than the measured ones.", "threshold_shift_of_all_cells_V": {"mean": -0.513, "standard_error": 0.077, "cells": 126, "mean_from_the_stack_with_no_layer": -0.243}, "r2SCAN": {"vacuum_step_hafnia_less_silica_eV": -1.705, "slab_gap_eV": 3.225, "highest_filled_state_shares": {"O": 0.94, "Si": 0.04, "Hf": 0.0, "Ge": 0.0, "Ba": 0.02}, "lowest_empty_state_shares": {"O": 0.58, "Si": 0.01, "Hf": 0.21, "Ge": 0.19, "Ba": 0.01}, "threshold_shift_V": 0.186, "largest_force_left_eV_per_angstrom": 0.083, "dopants": {"Ba": {"effective_coordination_number": 5.2, "oxygen_bond_angstrom": 2.765, "share_of_its_oxygens_on_Si": 0.67, "share_of_its_oxygens_on_Hf": 0.33}, "Ge": {"effective_coordination_number": 4.13, "oxygen_bond_angstrom": 1.761, "share_of_its_oxygens_on_Si": 0.23, "share_of_its_oxygens_on_Hf": 0.68}}, "Si_O_Si_bridges": 43, "oxygens_on_one_Si": 10, "O_O_bonds": 0}, "structure_from_the_learned_potentials": {"cell_angstrom": [10.5, 10.5, 29.0], "elements": "O Si O Si O O O Si O O Si Si O O Si Si O Si O Si O O O O O O Si O O Si Si O Si O O O O O O O O O Si O Si Si Si Si O O O O O O O O Si Si O O O O Si Si O O Si O O O O Si O O Hf O Hf O O O O O O O Hf Hf O Hf O O O O O O O O O O O Hf O Hf O O O Hf Hf O Hf O Hf O O O O Hf O O O O O Hf Hf Hf O Hf O Hf O O O O O Hf Hf O Hf Hf Hf O Hf O Hf O O O Ge Ba O O O O Ba O O O Ge Ge O O O Ge Ge Ge O O", "tags": "1001101011100111000101100011100111001000000110010111100010001011001111101211211111111112221221112222222121112221222121212221111122212112222111221111111111111111111111", "positions_angstrom": [[8.838, 2.147, 11.378], [8.084, 5.656, 6.446], [2.458, 1.23, 7.642], [1.683, 2.262, 10.862], [4.063, 6.405, 9.889], [4.621, 7.228, 5.351], [2.584, 2.963, 9.7], [8.967, 0.831, 7.03], [3.552, 8.52, 11.455], [6.0, 8.815, 10.72], [5.368, 3.737, 13.149], [7.81, 8.662, 6.647], [7.625, 8.585, 8.28], [8.292, 7.003, 10.409], [3.102, 7.008, 11.086], [6.8, 9.409, 9.409], [8.011, 5.58, 8.074], [2.859, 3.557, 5.613], [8.404, 7.239, 6.119], [3.676, 5.976, 13.878], [5.014, 1.647, 7.088], [2.809, 0.132, 14.297], [2.423, 1.944, 12.254], [6.356, 9.006, 6.015], [0.539, 3.223, 7.81], [4.599, 8.04, 7.814], [5.283, 1.88, 10.975], [9.044, 4.534, 10.17], [4.535, 2.775, 14.18], [5.016, 5.669, 5.765], [3.93, 6.607, 8.24], [7.744, 0.074, 10.076], [1.194, 7.388, 9.022], [2.9, 6.174, 12.475], [9.648, 1.973, 6.081], [4.716, 5.544, 7.343], [0.591, 3.365, 11.224], [10.43, 6.488, 8.798], [6.643, 5.344, 5.681], [5.637, 10.237, 8.604], [2.336, 6.854, 7.998], [2.965, 3.714, 7.224], [6.07, 1.26, 8.235], [6.458, 1.355, 11.97], [4.769, 9.554, 11.581], [10.417, 3.417, 6.292], [4.815, 8.59, 6.285], [9.939, 9.698, 12.536], [9.85, 0.458, 8.324], [10.128, 9.641, 10.91], [8.976, 2.772, 15.276], [5.099, 5.352, 13.35], [1.609, 7.087, 10.55], [3.967, 4.629, 5.018], [7.546, 1.38, 7.588], [0.984, 8.976, 8.89], [7.907, 0.839, 11.506], [3.644, 0.997, 6.5], [3.87, 9.921, 6.07], [9.304, 4.615, 6.061], [4.855, 3.28, 11.67], [1.226, 3.705, 5.309], [8.934, 5.987, 9.38], [9.529, 3.625, 11.378], [8.76, 9.914, 6.242], [3.258, 1.998, 5.253], [0.227, 10.257, 9.519], [4.342, 0.531, 10.981], [5.842, 2.227, 9.511], [7.808, 3.225, 17.618], [10.017, 8.317, 13.324], [2.073, 2.758, 8.176], [7.494, 6.295, 17.725], [3.291, 9.023, 22.16], [0.627, 3.084, 16.614], [1.716, 7.934, 20.244], [1.539, 7.909, 22.446], [10.41, 3.362, 18.692], [6.27, 1.059, 18.041], [8.366, 10.239, 12.607], [9.412, 4.402, 12.837], [8.451, 2.271, 20.256], [0.283, 1.231, 17.509], [10.245, 4.875, 16.524], [2.832, 0.271, 20.181], [3.317, 3.459, 19.295], [5.205, 7.408, 20.161], [10.29, 10.496, 23.549], [8.538, 4.093, 23.975], [5.037, 4.093, 23.982], [10.09, 6.485, 18.91], [8.541, 1.287, 23.924], [1.542, 9.347, 23.973], [4.964, 2.772, 20.375], [7.538, 4.752, 19.747], [1.719, 2.306, 20.316], [10.289, 9.023, 22.159], [8.538, 9.345, 23.975], [5.039, 6.536, 23.925], [3.291, 5.243, 23.551], [10.286, 1.246, 21.964], [3.291, 10.492, 23.551], [1.536, 6.537, 23.918], [8.432, 7.92, 20.316], [1.535, 1.289, 23.921], [10.331, 8.347, 19.546], [10.277, 1.558, 19.732], [3.016, 5.026, 14.99], [6.79, 10.494, 23.551], [3.292, 3.773, 22.16], [8.538, 2.658, 22.449], [2.983, 5.367, 19.441], [6.785, 3.774, 22.161], [3.291, 1.246, 21.969], [5.04, 9.344, 23.978], [4.099, 3.596, 16.166], [6.784, 6.497, 21.969], [4.031, 9.614, 18.947], [6.787, 9.025, 22.159], [2.409, 3.581, 17.342], [10.289, 6.495, 21.965], [8.538, 7.909, 22.449], [6.788, 5.242, 23.553], [3.383, 7.222, 19.365], [3.382, 1.406, 18.663], [9.212, 4.874, 18.272], [4.939, 3.654, 18.067], [4.749, 0.605, 14.494], [1.542, 4.095, 23.975], [3.29, 6.496, 21.967], [5.043, 1.287, 23.927], [8.742, 10.379, 16.179], [8.541, 6.534, 23.919], [6.705, 2.868, 19.296], [7.018, 6.644, 19.843], [10.29, 3.771, 22.16], [5.039, 7.906, 22.45], [1.541, 2.657, 22.447], [10.29, 5.243, 23.548], [8.153, 5.65, 14.919], [7.684, 1.547, 16.384], [6.183, 7.46, 15.614], [5.038, 2.656, 22.451], [6.788, 1.248, 21.967], [0.248, 0.433, 13.196], [0.287, 8.669, 17.477], [8.398, 4.012, 14.203], [7.517, 7.406, 12.618], [4.223, 1.546, 16.324], [6.585, 1.197, 14.928], [6.957, 3.605, 13.319], [5.242, 9.673, 13.119], [0.64, 7.062, 15.245], [4.752, 9.704, 16.22], [5.789, 4.637, 15.856], [1.149, 0.949, 10.103], [1.676, 1.265, 13.694], [6.866, 5.928, 16.13], [1.332, 2.484, 14.878], [3.673, 7.488, 14.565], [3.741, 7.246, 17.373], [9.947, 10.185, 17.374], [4.551, 7.96, 16.027], [4.594, 0.424, 17.723], [9.236, 10.235, 19.004], [1.001, 10.307, 19.894]]}, "structure_after_r2SCAN": {"cell_angstrom": [10.5, 10.5, 29.0], "elements": "O Si O Si O O O Si O O Si Si O O Si Si O Si O Si O O O O O O Si O O Si Si O Si O O O O O O O O O Si O Si Si Si Si O O O O O O O O Si Si O O O O Si Si O O Si O O O O Si O O Hf O Hf O O O O O O O Hf Hf O Hf O O O O O O O O O O O Hf O Hf O O O Hf Hf O Hf O Hf O O O O Hf O O O O O Hf Hf Hf O Hf O Hf O O O O O Hf Hf O Hf Hf Hf O Hf O Hf O O O Ge Ba O O O O Ba O O O Ge Ge O O O Ge Ge Ge O O", "tags": "1001101011100111000101100011100111001000000110010111100010001011001111101211211111111112221221112222222121112221222121212221111122212112222111221111111111111111111111", "positions_angstrom": [[8.896, 2.134, 11.351], [8.084, 5.656, 6.446], [2.458, 1.23, 7.642], [1.756, 2.256, 10.808], [4.065, 6.385, 9.885], [4.621, 7.228, 5.351], [2.671, 2.95, 9.665], [8.967, 0.831, 7.03], [3.593, 8.457, 11.527], [5.998, 8.716, 10.655], [5.554, 3.719, 13.078], [7.81, 8.662, 6.647], [7.625, 8.585, 8.28], [8.319, 6.987, 10.418], [3.122, 6.964, 11.102], [6.796, 9.397, 9.403], [8.011, 5.58, 8.074], [2.859, 3.557, 5.613], [8.404, 7.239, 6.119], [3.831, 5.887, 13.851], [5.014, 1.647, 7.088], [3.121, 0.087, 14.095], [2.514, 1.983, 12.188], [6.356, 9.006, 6.015], [0.539, 3.223, 7.81], [4.599, 8.04, 7.814], [5.345, 1.824, 11.006], [9.053, 4.512, 10.125], [4.81, 2.715, 14.13], [5.016, 5.669, 5.765], [3.93, 6.607, 8.24], [7.729, 0.035, 10.13], [1.197, 7.385, 9.032], [2.963, 6.106, 12.494], [9.648, 1.973, 6.081], [4.716, 5.544, 7.343], [0.652, 3.36, 11.086], [10.43, 6.488, 8.798], [6.643, 5.344, 5.681], [5.637, 10.237, 8.604], [2.336, 6.854, 7.998], [2.965, 3.714, 7.224], [6.07, 1.26, 8.235], [6.518, 1.331, 12.038], [4.848, 9.449, 11.601], [10.417, 3.417, 6.292], [4.815, 8.59, 6.285], [10.035, 9.679, 12.526], [9.85, 0.458, 8.324], [10.152, 9.675, 10.897], [9.18, 2.662, 15.09], [5.252, 5.324, 13.277], [1.629, 7.083, 10.565], [3.967, 4.629, 5.018], [7.546, 1.38, 7.588], [0.984, 8.976, 8.89], [7.975, 0.823, 11.534], [3.644, 0.997, 6.5], [3.87, 9.921, 6.07], [9.304, 4.615, 6.061], [4.953, 3.261, 11.64], [1.226, 3.705, 5.309], [8.94, 5.98, 9.374], [9.6, 3.608, 11.305], [8.76, 9.914, 6.242], [3.258, 1.998, 5.253], [0.249, 10.269, 9.502], [4.43, 0.459, 11.067], [5.882, 2.184, 9.54], [8.195, 3.028, 17.538], [10.081, 8.264, 13.254], [2.073, 2.758, 8.176], [7.829, 6.172, 17.664], [3.688, 8.764, 22.071], [1.013, 2.934, 16.6], [2.085, 7.71, 20.156], [1.936, 7.65, 22.356], [10.783, 3.182, 18.649], [6.628, 0.891, 17.92], [8.489, 10.274, 12.655], [9.608, 4.383, 12.767], [8.834, 2.058, 20.169], [0.571, 1.062, 17.418], [10.548, 4.662, 16.451], [3.209, 0.063, 20.068], [3.715, 3.247, 19.251], [5.581, 7.216, 20.109], [10.687, 10.237, 23.459], [8.935, 3.834, 23.885], [5.434, 3.834, 23.892], [10.459, 6.293, 18.797], [8.938, 1.029, 23.834], [1.938, 9.088, 23.883], [5.353, 2.501, 20.291], [7.886, 4.556, 19.649], [2.108, 2.07, 20.233], [10.686, 8.764, 22.07], [8.935, 9.086, 23.885], [5.436, 6.277, 23.835], [3.688, 4.984, 23.461], [10.683, 0.987, 21.874], [3.688, 10.234, 23.462], [1.933, 6.278, 23.828], [8.824, 7.703, 20.235], [1.932, 1.03, 23.831], [10.707, 8.143, 19.438], [10.649, 1.342, 19.632], [3.254, 4.899, 14.972], [7.186, 10.235, 23.461], [3.689, 3.514, 22.07], [8.934, 2.399, 22.359], [3.376, 5.16, 19.365], [7.182, 3.515, 22.072], [3.688, 0.988, 21.879], [5.437, 9.085, 23.888], [4.435, 3.485, 16.118], [7.181, 6.238, 21.879], [4.446, 9.461, 18.868], [7.184, 8.766, 22.069], [2.777, 3.422, 17.318], [10.686, 6.237, 21.875], [8.935, 7.65, 22.359], [7.185, 4.983, 23.463], [3.765, 7.007, 19.312], [3.708, 1.221, 18.544], [9.565, 4.671, 18.211], [5.315, 3.471, 18.011], [5.053, 0.542, 14.384], [1.939, 3.836, 23.885], [3.687, 6.238, 21.877], [5.44, 1.028, 23.837], [9.08, 10.19, 16.059], [8.938, 6.276, 23.829], [7.084, 2.656, 19.202], [7.387, 6.458, 19.762], [10.687, 3.512, 22.07], [5.436, 7.647, 22.36], [1.938, 2.399, 22.358], [10.687, 4.984, 23.458], [8.456, 5.587, 14.877], [8.057, 1.389, 16.258], [6.472, 7.38, 15.544], [5.435, 2.397, 22.362], [7.185, 0.989, 21.877], [0.45, 0.331, 13.193], [0.621, 8.478, 17.361], [8.594, 3.955, 14.112], [7.569, 7.43, 12.638], [4.557, 1.435, 16.229], [6.882, 1.084, 14.861], [7.153, 3.646, 13.19], [5.48, 9.493, 13.086], [0.73, 6.846, 15.039], [4.993, 9.591, 16.111], [6.096, 4.565, 15.79], [1.209, 0.94, 10.066], [1.899, 1.171, 13.606], [7.165, 5.86, 16.079], [1.612, 2.339, 14.845], [3.884, 7.385, 14.546], [4.154, 7.062, 17.341], [10.27, 9.989, 17.27], [4.825, 7.844, 15.96], [4.948, 0.278, 17.609], [9.588, 10.032, 18.914], [1.385, 10.086, 19.752]]}, "run_times": ["melt and quench of 2 cells with the learned potential PET-MAD, 64 runs (166 atoms): 2,185 to 6,612 s each on 4 vCPUs (AMD EPYC, Intel Xeon).", "r²SCAN relaxation, 128 runs (166 atoms): 106 to 1,053 s each on 16 vCPUs (AMD EPYC, Intel Xeon).", "HSE06 single point, 4 runs (166 atoms): 388 to 528 s each on 16 vCPUs (AMD EPYC)."]}